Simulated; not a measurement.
{"formula": "Bi2Sn3S6", "space_group": "C2/m", "property": "orbital make-up of the electronic states", "method": {"name": "r²SCAN+rVV10, with Löwdin's projections of the states", "program": "our DFT code", "known_error": "In our tests on 61 crystals, our DFT code and VASP agreed within 0.05 eV on a centre and 1 point on a share nine times in ten, but another choice of orbitals often changes a share by 10 to 60% of itself, and typically moves a centre by 0.1 eV, or by 0.3 for an early metal's d and 0.7 for a metal's p."}, "notes": ["Our DFT code projects the states on free atoms' orbitals, made orthogonal by Löwdin's method, and our own script averages over energy, so counts and shares are approximate.", "A shell's centre is the mean energy of the middle 80% of its filled states, over all its element's atoms, and its marks are the means around their 10% and 90% points. Its count includes its share of the bonds, so a formally empty shell has one too.", "Energies are from the valence-band top, and states are counted down to −17 eV. A shell may have gaps between its marks, so its centre is a mean and needn't be a level. Weight in a distant band can pull a mark far out, and the centre too.", "The shares of the highest filled and the lowest empty state are means over any states that are degenerate with them. Those within 0.3 eV can differ, since a flatter band nearby can outweigh that state.", "The rest of the states lies in shells that aren't named, such as most elements' outer s, or in no orbital, as between the atoms.", "These states are calculated without spin–orbit coupling, which would split Bi 6p and Sn 5p, and could mix or swap the make-up of the band edges.", "The remaining notes are on the crystal's structure and ground state.", "The ground state's two gaps alone don't show whether spin–orbit coupling has inverted the bands.", "Without spin–orbit coupling, the gap in r²SCAN+rVV10 of a compound of Pb, Bi or Po can be far wider than the real one, as it is in PbTe and Bi₂Te₃.", "With spin–orbit coupling a gap in r²SCAN+rVV10 is usually too narrow, unless the bands are inverted, so it needn't be nearer the real one than the gap without."], "structure": {"cell": {"a": 13.348, "b": 4.039, "c": 20.783, "beta": 91.71}, "sites": [["Bi", "4i", 0.0964, 0, 0.132], ["Bi", "4i", 0.3565, 0, 0.4507], ["Sn", "4i", 0.0732, 0, 0.3689], ["Sn", "4i", 0.1894, 0, 0.7622], ["Sn", "4i", 0.3648, 0, 0.0487], ["S", "2a", 0, 0, 0], ["S", "2c", 0, 0, 0.5], ["S", "4i", 0.1753, 0, 0.2512], ["S", "4i", 0.252, 0, 0.8892], ["S", "4i", 0.271, 0, 0.5854], ["S", "4i", 0.4451, 0, 0.337], ["S", "4i", 0.4633, 0, 0.1592]], "relaxed_in": "r²SCAN+rVV10", "starting_structure": "a guess, made by putting other elements into another crystal's structure, and relaxing or resizing it with learned potentials"}, "values": {"filled_shells": {"Bi 6s": {"electrons_per_atom": 2.0, "centre_eV": -10.94, "lower_mark_eV": -14.7, "upper_mark_eV": -3.8}, "Bi 6p": {"electrons_per_atom": 2.2, "centre_eV": null, "lower_mark_eV": null, "upper_mark_eV": -2.4}, "Sn 5s": {"electrons_per_atom": 1.9, "centre_eV": -5.93, "lower_mark_eV": -9.5, "upper_mark_eV": -1.0}, "Sn 5p": {"electrons_per_atom": 1.7, "centre_eV": null, "lower_mark_eV": null, "upper_mark_eV": -1.8}, "S 3p": {"electrons_per_atom": 4.6, "centre_eV": -3.42, "lower_mark_eV": -6.4, "upper_mark_eV": -1.5}}, "shares_within_0.3_eV_of_the_valence_band_top_percent": {"S 3p": 57, "Sn 5s": 26, "Bi 6p": 7, "Sn 5p": 3, "Bi 6s": 1, "the rest": 5}, "shares_within_0.3_eV_of_the_conduction_band_bottom_percent": {"Bi 6p": 46, "Sn 5p": 21, "S 3p": 11, "Sn 5s": 2, "Bi 6s": 1, "the rest": 20}, "shares_of_the_highest_filled_state_percent": {"S 3p": 62, "Sn 5s": 30, "Sn 5p": 2, "Bi 6s": 1, "Bi 6p": 1, "the rest": 4}, "shares_of_the_lowest_empty_state_percent": {"Bi 6p": 47, "Sn 5p": 21, "S 3p": 7, "Sn 5s": 1, "the rest": 22}}, "ground_state": {"method": "r²SCAN+rVV10", "program": "our DFT code", "energy_above_hull_meV_per_atom": 43, "magnetic_order": "none"}, "notes_on_the_results": {"notes": ["Part of Bi 6p lies far down, among the s bands, which pull its lower mark down to −13.0 eV, and can pull its centre too, which comes out at −5.26 eV, so neither is given as a value.", "Part of Sn 5p lies far down, among the s bands, which pull its lower mark down to −13.6 eV, and can pull its centre too, which comes out at −4.93 eV, so neither is given as a value."]}, "run_times": {"this_property": ["Our DFT code, r²SCAN+rVV10 single point with density of states (22 atoms, 192 k-points, 588-point k-mesh for the density of states): 1.9 min on 16 vCPUs (AMD EPYC)."]}}